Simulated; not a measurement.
{"material": "a (110) superlattice of perovskite SrTiO₃ and LaAlO₃, with 1 and 1 planes of cations in turn, stress-free", "wanted": "its permittivity, soft modes and gap, as a capacitor's dielectric", "series": ["a (110) superlattice of perovskite SrTiO₃ and another oxide, with 1 and 1 planes of cations in turn, stress-free: that oxide changes", "a (hkl) superlattice of perovskite SrTiO₃ and LaAlO₃, with 1 and 1 planes of cations in turn, stress-free: the layers' plane changes", "a (110) superlattice of perovskite SrTiO₃ and LaAlO₃, stress-free: the number of planes of each changes"], "method": "Plane-wave PAW DFT in VASP 6.6.1 (a patched build, r10), at 0 K and without spin, in a neutral periodic cell, Sr₄La₄Ti₄Al₄O₂₄. It has a cutoff of 600 eV, mostly the GW potentials, a correction for Pulay stress, and 8 k-points, moved a quarter of a step off Γ. The learned potential PET-MAD searched for distortions from 34 shaken starts, and PBEsol relaxed its lowest minimum. Each functional relaxed the atoms and the lattice itself, and went on downhill wherever a vibration at Γ was unstable, alone or with a strain, whose stiffness was taken from the learned potential. So only distortions with this cell's period were tried. Force constants are by central differences: along all 117 directions in PBEsol, and along the soft and polar ones (11 in r²SCAN+rVV10 and 12 in the LDA) in the others, with PBEsol's between the rest. Optical permittivities and Born charges are by perturbation theory, which VASP doesn't have for meta-GGAs. So each permittivity that is labelled r²SCAN+rVV10 has that functional's structure and forces, but PBEsol's optical part and Born charges on that structure. For fields of 1 MV/cm, the atoms are relaxed at fixed strain under the field's forces on their zero-field Born charges, with the symmetry that the field leaves. Gaps are on a finer mesh through Γ. A hybrid's is for the r²SCAN+rVV10 structure, as PBEsol's gap there plus the hybrid's change from it on a coarse mesh. The dielectric-dependent hybrid is PBE0 with its share of exact exchange set to 1 over PBEsol's mean optical permittivity there.", "definitions": "Permittivities are relative and at fixed strain, for one domain with classical ions at 0 K, and have no part from moving walls, hopping defects or carriers. a, b and c are the conventional axes of the ideal perovskite structure, as this cell deforms them. Where it shears them, values along a, b and c are along the three perpendicular directions that lie nearest to them. A mean is a third of the trace. A numerical range is for every force constant being 0.1 eV/Å² stiffer or softer, and a permittivity is given as over a value where a direction that carries a dipole is too flat to resolve. The permittivity between two fields is the change in electric displacement over the change in field, each applied to the relaxed cell. An axis's soft mode is the lowest transverse vibration that gives at least a tenth of the ions' permittivity along it, or else the one that gives most. Where several give about a tenth, a slight change in the forces can change which that is. A negative frequency is an imaginary one. A polar distortion is one that allows a polarisation which the ions on their ideal sites wouldn't, and may be only a dopant's off-centring. Shifts are from the nearest ideal sites, less the anions' mean shift. Their polarisation has no part from the electrons, and includes that of the atoms that move around a dopant or vacancy, which isn't ferroelectricity. Space groups hold within 0.012 Å, and coordinations are Hoppe's effective ones. A cell's framework is the bonds of the cations on Ti's sites, up to 1.3 times each one's mean length. The cell counts as its phase while it keeps most of the ideal framework's bonds, gains few others, and keeps roughly its shape, so it may be tilted, distorted, or rebuilt around a dopant.", "known_errors": ["Against measurements, where the first method is judged by marks that were set beforehand. In these checks alone, a cell with any polar distortion counts as having a 1/ε of 0, since none of the measured crystals is ferroelectric.", "1/ε of titanates and KTaO₃ at room temperature, in r²SCAN+rVV10, PBEsol and the LDA: 5 values are off by a mean 46%, 61% and 32%, or with signs −43%, −61% and −12% (mark 20%). That misses. Scored again afterwards, with each polar cell's own permittivity: 5 values are off by a mean 36%, 42% and 32%, or with signs −33%, −41% and −12%.", "1/ε of rutile, titanates and BaZrO₃ under 50 K, in r²SCAN+rVV10, PBEsol and the LDA: 6 values are off by a mean 32%, 49% and 31%, or with signs −27%, −49% and −2.7% (mark 20%). That misses.", "1/ε between undoped oxides or their axes, in r²SCAN+rVV10, PBEsol and the LDA: 20 changes are off by 23%, 24% and 26% of their mean size (mark 50%); the sign is right in 20, 20 and 20 of 20 (mark 80%). That passes. Scored again afterwards, with each polar cell's own permittivity: 20 changes are off by 24%, 26% and 26% of their mean size; the sign is right in 20, 19 and 20 of 20.", "Whether a crystal, alloy or strained film is ferroelectric when cold, in r²SCAN+rVV10, PBEsol and the LDA: it's right in 17, 15 and 17 of 19 (mark 80%). That passes.", "SrTiO₃'s permittivity between ±1 MV/cm at room temperature, from a fit that is probably extrapolated, and which of two directions in rutile a field lowers more, in r²SCAN+rVV10, PBEsol and the LDA: 1 value is off by 39%, 54% and 17%, or with signs 39%, 54% and 17% (mark 30%); the sign is right in 1, 1 and 1 of 1 (mark 100%). That misses.", "Undoped oxides' soft modes at room temperature, in r²SCAN+rVV10, PBEsol and the LDA: 11 values are off by a mean 17%, 27% and 15%, or with signs −14%, −27% and −9% (mark 15%). That misses.", "Undoped oxides' lattice constants at room temperature, in r²SCAN+rVV10, PBEsol and the LDA: 12 values are off by a mean 0.2%, 0.3% and 1.2%, or with signs −0.2%, −0.3% and −1.2% (mark 0.5%). That passes.", "Undoped oxides' optical permittivity, which for the first method is PBEsol's on its structure, in r²SCAN+rVV10, PBEsol and the LDA: 7 values are off by a mean 15%, 16% and 15%, or with signs 15%, 16% and 15% (mark 10%). That misses.", "Undoped oxides' gaps, mostly optical ones, in HSE06, the dielectric-dependent hybrid, r²SCAN+rVV10, PBEsol and the LDA: 18 values are off by a mean 8%, 6%, 29%, 42% and 40%, or with signs −2.6%, 3.0%, −29%, −42% and −40% (mark 10%); 11 changes are off by 38%, 20%, 38%, 48% and 43% of their mean size (mark 50%); the sign is right in 10, 11, 10, 9 and 10 of 11 (mark 80%). That passes.", "No superlattice has a check against measurements.", "Undoped SrTiO₃ is slightly ferroelectric here in r²SCAN+rVV10 and PBEsol, but not in the LDA, so a change that undoes this can raise its permittivity. The real crystal isn't polar even when cold, because of its ions' quantum motion, which is left out here.", "A ferroelectric cell's permittivity is that of one frozen domain. So a dopant or strain that makes it more polar can lower it here, and yet raise it at room temperature, by bringing the Curie point nearer. No such permittivity has a check against measurements.", "A finer k-mesh moved a soft mode's force constant by up to 0.1 eV/Å² in rutile, anatase and SrTiO₃, which is about 3% of a permittivity of 100, and 30% of one of 1,000. Equivalent axes can differ by as much. Four cases were repeated whole on finer meshes, which moved their gaps by under 1%.", "In the first 63 repeats in Quantum ESPRESSO, with other potentials, PBEsol's 1/ε differed by a median 3%. Soft crystals differed more: KTaO₃'s permittivity was about 330 here and 2,500 there, and BaO's 109 and 75.", "The learned potential slightly favours polar forms. Of the first 135 cells that were searched again from another seed, two ended lower, by 1 and 4 meV per formula unit. "], "doubts": ["Some of these results are doubtful; see the notes after them."], "static_permittivity_normal_to_the_layers": {"r²SCAN+rVV10": 49.0, "PBEsol": 55.9, "LDA": 48.1}, "static_permittivity_along_a_b_c": {"r²SCAN+rVV10": [37.2, 37.2, 46.8], "PBEsol": [40.6, 40.6, 51.9], "LDA": [36.0, 36.0, 45.1]}, "mean_static_permittivity": {"r²SCAN+rVV10": 40.4, "PBEsol": 44.4, "LDA": 39.0}, "principal_static_permittivities": {"r²SCAN+rVV10": [25.3, 46.8, 49.0], "PBEsol": [25.3, 51.9, 55.9], "LDA": [24.0, 45.1, 48.1]}, "optical_permittivity_along_a_b_c": {"PBEsol on the r²SCAN+rVV10 structure": [5.27, 5.27, 5.36], "PBEsol": [5.23, 5.23, 5.34], "LDA": [5.23, 5.23, 5.34]}, "normal to the layers": {"static_permittivity's_numerical_range": {"r²SCAN+rVV10": [47.9, 50.3], "PBEsol": [54.3, 57.6], "LDA": [46.9, 49.3]}, "permittivity_between_fields_of_±1_MV_per_cm": {"r²SCAN+rVV10": 49.0, "PBEsol": 55.6, "LDA": 48.0}, "polarisation_gained_in_each_field_uC_per_cm2": {"r²SCAN+rVV10": [4.25, 4.25], "PBEsol": [4.84, 4.84], "LDA": [4.16, 4.16]}, "energy_stored_in_each_field_J_per_cm3": {"r²SCAN+rVV10": [2.13, 2.13], "PBEsol": [2.42, 2.42], "LDA": [2.08, 2.08]}}, "soft_mode_along_a_b_c_per_cm": {"r²SCAN+rVV10": [108, 108, 157], "PBEsol": [99, 99, 149], "LDA": [108, 108, 158]}, "its_share_of_the_ions'_permittivity": {"r²SCAN+rVV10": [0.27, 0.27, 0.58], "PBEsol": [0.32, 0.32, 0.6], "LDA": [0.26, 0.26, 0.59]}, "the_cell's_lowest_and_highest_optical_vibration_per_cm": {"PBEsol": [20, 806]}, "gap_eV": {"r²SCAN+rVV10": 2.99, "PBEsol": 2.66, "LDA": 2.67, "HSE06": 4.18, "dielectric-dependent hybrid": 4.36}, "dielectric-dependent_hybrid's_share_of_exact_exchange": 0.189, "space_group": {"r²SCAN+rVV10": "Pmma", "PBEsol": "Pmma", "LDA": "Pmma"}, "a_b_c_A": {"r²SCAN+rVV10": [3.833, 3.833, 3.853], "PBEsol": [3.832, 3.832, 3.843], "LDA": [3.799, 3.799, 3.812]}, "angles_deg": {"r²SCAN+rVV10": [90.0, 90.0, 89.9], "PBEsol": [90.0, 90.0, 90.0], "LDA": [90.0, 90.0, 90.0]}, "volume_per_formula_unit_A3": {"r²SCAN+rVV10": 56.62, "PBEsol": 56.44, "LDA": 55.02}, "mean_polar_shift_of_Ti_along_a_b_c_A": {"r²SCAN+rVV10": [0.0, 0.0, 0.0], "PBEsol": [0.0, 0.0, 0.0], "LDA": [0.0, 0.0, 0.0]}, "mean_angle_at_the_anions_that_join_octahedra_deg": {"r²SCAN+rVV10": 170.3, "PBEsol": 168.2, "LDA": 168.7}, "what_explains_them_in_r²SCAN+rVV10": {"by_element": {"Sr": {"mean_bond_A": 2.708, "shortest_bond_A": 2.546, "coordination": 11.3, "largest_shift_A": 0.02, "mean_PBEsol_born_charge_along_a_b_c_e": [2.71, 2.71, 2.54]}, "La": {"mean_bond_A": 2.665, "shortest_bond_A": 2.461, "coordination": 11.2, "largest_shift_A": 0.03, "mean_PBEsol_born_charge_along_a_b_c_e": [4.21, 4.21, 4.36]}, "Al": {"mean_bond_A": 1.915, "shortest_bond_A": 1.905, "coordination": 6.0, "largest_shift_A": 0.0, "mean_PBEsol_born_charge_along_a_b_c_e": [3.83, 3.83, 2.99]}, "Ti": {"mean_bond_A": 1.938, "shortest_bond_A": 1.935, "coordination": 6.0, "largest_shift_A": 0.0, "mean_PBEsol_born_charge_along_a_b_c_e": [5.42, 5.42, 6.69]}, "O": {"largest_shift_A": 0.22, "mean_PBEsol_born_charge_along_a_b_c_e": [-2.69, -2.69, -2.76]}}, "framework's_bonds": {"ideal": 48, "lost": 0, "new": 0}, "valence_edge": {"over_the_mean_potential_at_the_oxygen_cores_eV": 122.11, "elements'_shares": {"O": 0.96}}, "conduction_edge": {"over_the_mean_potential_at_the_oxygen_cores_eV": 125.1, "elements'_shares": {"Ti": 0.85, "O": 0.1}}}, "changes": {"from": "perovskite SrTiO₃, stress-free", "1000 over the mean static permittivity": {"r²SCAN+rVV10": 23.3, "PBEsol": 19.4, "LDA": 24.1, "methods_agree_on_the_sign": "yes"}, "the gap, in eV": {"r²SCAN+rVV10": 0.61, "PBEsol": 0.54, "LDA": 0.69, "HSE06": 0.69, "dielectric-dependent hybrid": 0.94, "methods_agree_on_the_sign": "yes"}}, "r²SCAN+rVV10_structure": {"cell_A": [[7.667, 0.007, 0.0], [0.007, 7.667, 0.0], [0.0, 0.0, 7.706]], "fractional_positions": {"Sr": "0.0020 0.9980 0.0000; 0.9980 0.0020 0.5000; 0.5020 0.4980 0.0000; 0.4980 0.5020 0.5000", "La": "0.0026 0.4974 0.0000; 0.9974 0.5026 0.5000; 0.5026 0.9974 0.0000; 0.4974 0.0026 0.5000", "Al": "0.2500 0.2500 0.2500; 0.2500 0.2500 0.7500; 0.7500 0.7500 0.2500; 0.7500 0.7500 0.7500", "Ti": "0.2500 0.7500 0.2500; 0.2500 0.7500 0.7500; 0.7500 0.2500 0.2500; 0.7500 0.2500 0.7500", "O": "0.2298 0.2702 0.0000; 0.0022 0.2551 0.2679; 0.2551 0.0022 0.2321; 0.2702 0.2298 0.5000; 0.0022 0.2551 0.7321; 0.2551 0.0022 0.7679; 0.2671 0.7329 0.0000; 0.9978 0.7449 0.2321; 0.2449 0.4978 0.2679; 0.2329 0.7671 0.5000; 0.9978 0.7449 0.7679; 0.2449 0.4978 0.7321; 0.7671 0.2329 0.0000; 0.4978 0.2449 0.2321; 0.7449 0.9978 0.2679; 0.7329 0.2671 0.5000; 0.4978 0.2449 0.7679; 0.7449 0.9978 0.7321; 0.7298 0.7702 0.0000; 0.5022 0.7551 0.2679; 0.7551 0.5022 0.2321; 0.7702 0.7298 0.5000; 0.5022 0.7551 0.7321; 0.7551 0.5022 0.7679"}}, "notes_on_the_results": {"doubts": ["In PBEsol and the LDA a vibration is so flat that the space group, and the directions of any tilts or polarisation, aren't settled."]}, "run_times": ["a search with the learned potential PET-MAD, 3 runs (20 to 40 atoms): 97 to 230 s each on 16 vCPUs (AMD EPYC).", "PBEsol relaxation in VASP, 2 runs (40 atoms): 210 to 422 s each on 32 vCPUs (AMD EPYC, Intel Xeon).", "PBEsol forces on displaced atoms in VASP, 2 runs (40 atoms): 1,449 to 1,490 s each on 32 vCPUs (AMD EPYC).", "r²SCAN+rVV10 relaxation in VASP (40 atoms): 1,430 s on 32 vCPUs (AMD EPYC).", "PBEsol permittivity and Born charges by perturbation theory in VASP, 2 runs (40 atoms): 1,533 to 2,196 s each on 32 vCPUs (AMD EPYC, Intel Xeon).", "r²SCAN+rVV10 forces on displaced atoms in VASP, 2 runs (40 atoms): 1,312 to 1,384 s each on 32 vCPUs (AMD EPYC).", "r²SCAN+rVV10 relaxation under constant forces in VASP (40 atoms): 956 s on 32 vCPUs (AMD EPYC).", "r²SCAN+rVV10 levels on a fine mesh in VASP (40 atoms): 676 s on 32 vCPUs (Intel Xeon).", "PBEsol relaxation under constant forces in VASP (40 atoms): 188 s on 32 vCPUs (AMD EPYC).", "PBEsol levels on a fine mesh in VASP, 2 runs (40 atoms): 483 to 513 s each on 32 vCPUs (AMD EPYC).", "LDA relaxation in VASP (40 atoms): 409 s on 32 vCPUs (AMD EPYC).", "LDA forces on displaced atoms in VASP, 2 runs (40 atoms): 189 to 805 s each on 32 vCPUs (AMD EPYC, Intel Xeon).", "LDA permittivity and Born charges by perturbation theory in VASP (40 atoms): 1,901 s on 32 vCPUs (AMD EPYC).", "LDA relaxation under constant forces in VASP (40 atoms): 273 s on 32 vCPUs (AMD EPYC).", "LDA levels on a fine mesh in VASP (40 atoms): 599 s on 32 vCPUs (AMD EPYC).", "HSE06 single point in VASP, 3 runs (20 to 40 atoms): 255 to 836 s each on 32 vCPUs (AMD EPYC).", "dielectric-dependent hybrid single point in VASP (40 atoms): 649 s on 32 vCPUs (AMD EPYC).", "PBEsol relaxation in VASP, 6 runs (20 atoms): 97 to 380 s each on 16 vCPUs (AMD EPYC, Intel Xeon).", "PBEsol forces on displaced atoms in VASP, 4 runs (20 atoms): 868 to 1,289 s each on 16 vCPUs (AMD EPYC, Intel Xeon).", "r²SCAN+rVV10 relaxation in VASP, 3 runs (20 atoms): 293 to 1,237 s each on 16 vCPUs (AMD EPYC).", "PBEsol permittivity and Born charges by perturbation theory in VASP, 2 runs (20 atoms): 805 to 1,308 s each on 16 vCPUs (AMD EPYC).", "r²SCAN+rVV10 forces on displaced atoms in VASP, 5 runs (20 atoms): 537 to 840 s each on 16 vCPUs (AMD EPYC).", "LDA relaxation in VASP, 2 runs (20 atoms): 229 to 856 s each on 16 vCPUs (AMD EPYC).", "LDA forces on displaced atoms in VASP, 3 runs (20 atoms): 135 to 360 s each on 16 vCPUs (AMD EPYC).", "PBEsol levels on a fine mesh in VASP, 2 runs (20 atoms): 130 to 176 s each on 16 vCPUs (AMD EPYC)."]}